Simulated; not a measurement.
{"formula": "Na3VF6", "space_group": "P2_1/c", "property": "vacancy", "of": {"defect": "V vacancy", "charge": 0}, "method": {"name": "r²SCAN+U (U = 1 eV on V) supercell, relaxed in a fixed cell", "program": "dft", "known_error": ""}, "notes": ["Only the neutral defect was calculated, though in a crystal with a gap a charged one may cost less.", "The remaining notes are on the crystal's structure and ground state.", "In our tests on five chlorides and bromides, the gap in r²SCAN with a U was up to 1.5 eV too narrow. We have tested no fluoride, whose gap may be several eV too narrow.", "r²SCAN+U can choose the wrong magnetic order, or give one to a crystal that really has none."], "caution": "The crystal's structure or ground state is in some doubt; see the notes after the results.", "values": {"formation_energy_with_its_atom_put_in_its_element_eV": null, "element_as": null, "change_of_net_moment_muB": null}, "structure": {"cell": {"a": 5.454, "b": 5.729, "c": 9.534, "beta": 124.1}, "sites": [["Na", "2a", 0, 0, 0], ["Na", "4e", 0.2225, 0.0635, 0.7443], ["V", "2d", 0.5, 0, 0.5], ["F", "4e", 0.1553, 0.18, 0.4443], ["F", "4e", 0.2563, 0.7199, 0.4257], ["F", "4e", 0.3956, 0.0584, 0.2711]], "relaxed_in": "r²SCAN+U (U = 1 eV on V)", "starting_structure": "a calculated one from the Materials Project"}, "ground_state": {"method": "r²SCAN+U", "program": "dft", "energy_above_hull_meV_per_atom": 0, "magnetic_order": "ferromagnetic", "kind_of_order_is_decided_in_this_method": false}, "notes_on_the_results": {"notes": ["Its energy isn't settled. It changes how the orbitals are filled over 5.0 Å away, so the supercell has left the crystal's state. In a supercell of 80 atoms that repeats every 10.9 Å, the calculation gave 8.28 eV for the vacancy, against V's fitted energy. The cell's net moment changed by −5.00 μB. A lone vacancy's energy in this crystal may be very different, so nothing here counts as a value. A learned potential (PET-OMat) gave DFT its first guess. Five further starting structures for DFT had a new bond or two between the vacancy's anions, or one anion moved into the empty site. One of the first kind gave the lowest form, though those anions moved apart again.", "The remaining notes are on the crystal's structure and ground state.", "The magnetic order is undecided, since the lowest states are too close to rank with confidence."]}, "run_times": {"this_property": ["The learned potential PET-OMat, relaxations of a supercell with a vacancy (79 atoms, 1 defect position): 4.7 min on 16 vCPUs (Intel Xeon).", "r²SCAN+U relaxation in a fixed cell, 22 runs (6 k-points, spin-polarised): from 3.7 min (79 atoms, 10 steps) to 11 min (79 atoms, 30 steps) on 16 vCPUs, summing to 2.6 h.", "r²SCAN+U single point (20 atoms, 24 k-points, spin-polarised): 12 s on 4 vCPUs (AMD EPYC).", "r²SCAN+U single point, 3 runs (spin-polarised): from 9 s (20 atoms, 64 k-points) to 2.0 min (79 atoms, 16 k-points) on 16 vCPUs, summing to 3.8 min.", "Together these used 43 vCPU-hours.", "Its runs, timed or not, include those on the perfect crystal, but not any shared ones behind its element's energy."]}}